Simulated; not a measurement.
{"formula": "Zr5SbP2", "space_group": "I4/mcm", "property": "optical response and colour of a metal", "method": {"name": "r²SCAN", "program": "dft", "known_error": "In our tests on 21 metals, its reflectance near 633 nm missed the measured one by 4 percentage points in the median, but by 19 to 28 in copper, TiN and AuAl₂, and in an earlier test by 38 in VN."}, "notes": ["The spectrum is that of independent particles, without local fields or spin–orbit coupling. The free electrons' damping isn't calculated, but taken as 0.1 eV. The transitions between bands are smeared by 0.1 eV, and their lifetimes, which would smooth peaks and dips, are left out.", "A reflectance is a flat surface's at normal incidence, and the colour is that of its mirror reflection in daylight. They and ε are means over polarisations. The film is free-standing and has that mean ε, and the sunlight is AM1.5G. The sphere is far smaller than the wavelength, and a value for a range is a mean over photon energy.", "The lowest plasmon is taken as the first energy at which ε₁ rises through zero with an ε₂ under 2, or under 5 if that zero is sharp. The strongest peak of energy loss can lie far higher. Over 8 eV ε₁ often grazes zero, so the plasmon can be many eV wide, and another zero could have counted. Its energy hasn't been tested against measurement."], "structure": {"cell": {"a": 7.031, "c": 12.626}, "sites": [["Zr", "4c", 0, 0, 0], ["Zr", "16l", 0.1576, 0.6576, 0.1394], ["Sb", "4a", 0, 0, 0.25], ["P", "8h", 0.3574, 0.8574, 0]], "relaxed_in": "r²SCAN", "starting_structure": "a guess, made by putting other elements into another crystal's structure, and relaxing or resizing it with learned potentials"}, "values": {"unscreened_plasma_energy_of_free_electrons_eV": 2.3, "least_unscreened_plasma_energy_over_polarisations_eV": 2.11, "polarisation_of_plasmon_and_onset": "along c", "lowest_plasmon_eV": 18.12, "interband_onset_eV": null, "reflectance_percent": {"450 nm": 43, "550 nm": 49, "633 nm": 54, "650 nm": 55}, "permittivity_at_633_nm": {"ε1": -1.5, "ε2": 18}, "interband_ε2": {"0.5 eV": 53, "0.75 eV": 48, "1 eV": 46, "1.25 eV": 33, "1.5 eV": 25, "2 eV": 17, "3 eV": 11, "5 eV": 11}, "plasmonic_quality_−ε1/ε2_at_633_nm": 0.08, "colour_CIELAB": {"L*": 76, "a*": 1, "b*": 7, "C*": 7}, "sunlight_absorbed_by_an_opaque_piece_percent": 45, "daylight_through_a_10_nm_film_percent": 29, "width_of_hyperbolic_range_eV": 0.0, "absorption_of_a_small_sphere_in_water_um2_per_um3": {"400 to 700 nm": 17, "700 to 1350 nm": 5.0}, "mean_interband_ε2_from_800_to_2500_nm": 40}, "ground_state": {"method": "r²SCAN", "program": "dft", "energy_above_hull_meV_per_atom": 0, "magnetic_order": "none"}, "notes_on_the_results": {"notes": ["The free electrons' plasma energy is 2.30 eV (2.1 across c and 2.6 along c). The plasmon is given for light polarised along c, where the crystal conducts best. That polarisation's ε₁ first rises through zero at 0.59 eV, but with an ε₂ of 41 that is too damped to count as a plasmon. The lowest zero that is sharp, or has little loss, is the plasmon at 18.12 eV.", "For light polarised along c, the ε₂ of the transitions between bands is already over 1 at 0.3 eV, the lowest energy that is looked at, so no onset is given. A clear window, in which it stays under 1 just above the plasmon, is looked for only where the plasmon lies under 5 eV.", "At 633 nm, by axis, ε is −2.9 + 18i across c and 1.3 + 18i along c. Depending on the polarisation, it reflects 55% across c and 51% along c, a contrast of 5 points by the unrounded values.", "The absorption of a small sphere of it in water has no strong, clear peak between 0.5 and 5 eV, but rises to 38 μm² per μm³ by 5 eV. The sphere's plasmon needs ε₁ near −3.5 and a small ε₂.", "From 1.31 eV to 2.48 eV, ε₁ is negative for one polarisation and positive for another, and that is the widest of several such stretches. But to count as hyperbolic it has to be larger in size than ε₂ in both, and no such range is 0.05 eV wide. Within that stretch it comes nearest at 1.74 eV, where ε is −3.9 + 23i across c and 3.9 + 22i along c."]}, "run_times": {"this_property": ["r²SCAN single point with independent-particle optics (16 atoms, 200 k-points, 100-point k-mesh for the optics, 226 bands, k·p interpolation between the k-points): 2.3 min on 4 vCPUs (AMD EPYC)."]}}